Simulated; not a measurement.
{"formula": "CsGeClF2", "space_group": "P2_1/m", "property": "orbital make-up of the electronic states", "method": {"name": "r²SCAN+rVV10, with Löwdin's projections of the states", "program": "our DFT code", "known_error": "In our tests on 61 crystals, our DFT code and VASP agreed within 0.05 eV on a centre and 1 point on a share nine times in ten, but another choice of orbitals often changes a share by 10 to 60% of itself, and typically moves a centre by 0.1 eV, or by 0.3 for an early metal's d and 0.7 for a metal's p."}, "notes": ["Our DFT code projects the states on free atoms' orbitals, made orthogonal by Löwdin's method, and our own script averages over energy, so counts and shares are approximate.", "A shell's centre is the mean energy of the middle 80% of its filled states, over all its element's atoms, and its marks are the means around their 10% and 90% points. Its count includes its share of the bonds, so a formally empty shell has one too.", "What a shell has below the lowest energy that is counted, as in the 2s bands of N, O and F, is left out, so its count can be short.", "Energies are from the valence-band top, and states are counted down to −12 eV, or −17 for Cs 5p and Ge 4s. A shell may have gaps between its marks, so its centre is a mean and needn't be a level. Weight in a distant band can pull a mark far out, and the centre too.", "The shares of the highest filled and the lowest empty state are means over any states that are degenerate with them. Those within 0.3 eV can differ, since a flatter band nearby can outweigh that state.", "The rest of the states lies in shells that aren't named, such as most elements' outer s, or in no orbital, as between the atoms. Most metals' empty p shells aren't projected on, so their neighbours' counts and shares take in part of that weight.", "The empty d shell of Cs isn't projected on, so the other atoms' shares take in part of that weight.", "These states are calculated without spin–orbit coupling, which would split Cs 5p.", "The remaining notes are on the crystal's structure and ground state.", "The gap of a halide in r²SCAN+rVV10 is typically 25 to 35% too narrow, by our tests."], "structure": {"cell": {"a": 5.467, "b": 6.236, "c": 7.655, "beta": 106.78}, "sites": [["Cs", "2e", 0.1891, 0.25, 0.331], ["Ge", "2e", 0.3873, 0.25, 0.8763], ["Cl", "2e", 0.815, 0.25, 0.8552], ["F", "4f", 0.2933, 0.0385, 0.7033]], "relaxed_in": "r²SCAN+rVV10", "starting_structure": "a calculated one, made by putting other elements into a structure from the Materials Project or the Crystallography Open Database and relaxing it with the learned potential PET-OMat"}, "values": {"filled_shells": {"Cs 5p": {"electrons_per_atom": 6.0, "centre_eV": -6.77, "lower_mark_eV": -6.9, "upper_mark_eV": -5.8}, "Ge 4s": {"electrons_per_atom": 1.6, "centre_eV": -4.66, "lower_mark_eV": -8.1, "upper_mark_eV": -0.4}, "Ge 4p": {"electrons_per_atom": 1.2, "centre_eV": -3.23, "lower_mark_eV": -5.3, "upper_mark_eV": -0.4}, "Cl 3p": {"electrons_per_atom": 5.5, "centre_eV": -2.26, "lower_mark_eV": -4.4, "upper_mark_eV": -1.2}, "F 2p": {"electrons_per_atom": 5.6, "centre_eV": -4.13, "lower_mark_eV": -6.5, "upper_mark_eV": -2.9}}, "shares_within_0.3_eV_of_the_valence_band_top_percent": {"Ge 4s": 33, "Cl 3p": 30, "Ge 4p": 23, "F 2p": 12, "the rest": 2}, "shares_within_0.3_eV_of_the_conduction_band_bottom_percent": {"Ge 4p": 74, "F 2p": 10, "Cl 3p": 3, "the rest": 12}, "shares_of_the_highest_filled_state_percent": {"Ge 4s": 36, "Cl 3p": 28, "Ge 4p": 23, "F 2p": 10, "the rest": 3}, "shares_of_the_lowest_empty_state_percent": {"Ge 4p": 76, "F 2p": 10, "Cl 3p": 4, "the rest": 10}}, "ground_state": {"method": "r²SCAN+rVV10", "program": "our DFT code", "energy_above_hull_meV_per_atom": 61, "magnetic_order": "none"}, "notes_on_the_results": {"notes": ["The highest energy at which Cs 5p holds most of the states is −6.55 eV, and the next band begins 1.35 eV above that."]}, "run_times": {"this_property": ["Our DFT code, r²SCAN+rVV10 single point with density of states (10 atoms, 80 k-points, 792-point k-mesh for the density of states): 19 s on 16 vCPUs (AMD EPYC)."]}}